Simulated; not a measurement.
{"material": "amorphous SiO₂/largely crystalline HfO₂ with an oxide layer of 75% Cs and 25% Ga", "family": "dipole layers between amorphous silica and largely crystalline hafnia", "design": {"dopant": "Ga", "codopant": "Cs", "share": 75}, "added_cations_1e14_per_cm2": {"Cs": 5.44, "Ga": 1.81}, "method": "Learned potentials made this structure. NEP89 quenched the two films, and PET-MAD relaxed them, and then, with every mass set to 25 u, melted the middle of the stack at 5000 K, held it at 3200 K for 4.5 ps, cooled it to 1400 K in 9 ps and then to 100 K, and relaxed it. r²SCAN at 500 eV (PAW, Γ point, dipole correction) then relaxed it for up to 12 steps, towards 0.12 eV/Å. Atoms tagged 0 stayed where the potentials put them, and those tagged 2 moved as one body. The undoped stacks' and crystalline oxides' values were calculated beforehand in the DFT code, with the same PAW files. A threshold shift is the vacuum step of a blank, which is the same stack with a layer of HfO₂, less this stack's.", "check_against_measurements": "This method missed its check: for six elements, differences between mean shifts were 0.32 V off, where 0.25 was allowed and predicting no change gives 0.44. That supports a large change's direction, and not its size. The other quantities are unchecked. No measured shift was compared for Cs. No measured shift was compared for Ga.", "limits": "There is no silicon channel, gate metal or fixed charge, and the layer was put at the interface by hand. The potentials have no explicit long-range electrostatics. PET-MAD's energies favour large dipoles more than r²SCAN's do, so it probably exaggerates differences between layers. The slab's free faces can set its gap. The melt's height is fixed by an assumed volume for each oxide, which the added thickness mostly repeats.", "note": "This is one small glass. Its step scatters from glass to glass by 0.6 to 1.2 V, depending on the layer, so only the mean of many is a prediction. A state's shares are as the DFT code divides it among the atoms, and another division would give other shares.", "zero_of_the_shifts": "The blank only adds HfO₂ to HfO₂, which should shift nothing, yet its vacuum step lies 0.26 ± 0.05 V from that of the stack with no layer, for an unknown cause. So the zero of these shifts is unsure by about that much, and those from the blank were mostly more negative than the measured ones.", "threshold_shift_of_all_cells_V": {"mean": -1.679, "standard_error": 0.126, "cells": 123, "mean_from_the_stack_with_no_layer": -1.419}, "r2SCAN": {"vacuum_step_hafnia_less_silica_eV": -0.392, "slab_gap_eV": 3.79, "highest_filled_state_shares": {"O": 0.94, "Si": 0.05, "Hf": 0.0, "Cs": 0.01, "Ga": 0.0}, "lowest_empty_state_shares": {"O": 0.6, "Si": 0.2, "Hf": 0.01, "Cs": 0.11, "Ga": 0.08}, "threshold_shift_V": -1.132, "largest_force_left_eV_per_angstrom": 0.029, "dopants": {"Cs": {"effective_coordination_number": 6.36, "oxygen_bond_angstrom": 3.132, "share_of_its_oxygens_on_Si": 0.53, "share_of_its_oxygens_on_Hf": 0.5}, "Ga": {"effective_coordination_number": 3.94, "oxygen_bond_angstrom": 1.845, "share_of_its_oxygens_on_Si": 0.57, "share_of_its_oxygens_on_Hf": 0.29}}, "Si_O_Si_bridges": 44, "oxygens_on_one_Si": 8, "O_O_bonds": 0}, "structure_from_the_learned_potentials": {"cell_angstrom": [10.5, 10.5, 30.0], "elements": "O Si Si O O O Si O O O O Si O Si Si O Si Si O O O Si Si O O O O O O O O O Si O O O Si Si O O O Si O O O O Si O Si O Si O O O O Si O O Si Si O O Si Si O O Si O Si O O O Hf O O Hf O O Hf O O O Hf Hf Hf O O Hf O O Hf O O Hf O O O Hf O O O O O O Hf Hf O O O O O O O O O O O Hf Hf O O O O O O Hf Hf O O Hf O O Hf Hf Hf O O O O Hf O Hf Hf Hf Cs Cs O Ga O O Cs Cs Ga Cs O O Cs O", "tags": "11011110011110101111101110110111100101000000001100000110011111001001000012212211222112212211122211111112211121121222122111212212221122222111122111111111111111", "positions_angstrom": [[1.799, 2.639, 9.579], [1.934, 8.246, 9.407], [0.545, 3.571, 8.856], [9.941, 1.277, 12.666], [0.284, 4.688, 9.983], [7.574, 2.0, 11.949], [5.177, 4.39, 11.582], [4.433, 6.752, 5.269], [5.133, 9.379, 5.765], [8.699, 9.824, 10.646], [4.865, 5.585, 9.461], [9.619, 5.322, 10.875], [9.938, 0.303, 15.032], [8.955, 9.348, 6.905], [6.745, 10.319, 14.512], [5.259, 4.156, 5.325], [0.574, 7.759, 12.119], [9.598, 10.366, 13.505], [1.885, 7.148, 12.851], [4.547, 2.006, 9.447], [9.253, 3.936, 11.745], [8.358, 6.497, 8.159], [3.848, 9.98, 11.067], [5.836, 3.638, 12.921], [3.75, 3.567, 11.261], [4.256, 7.725, 7.706], [8.717, 6.183, 9.77], [10.026, 6.44, 12.005], [6.817, 6.023, 8.083], [4.242, 0.992, 16.362], [10.442, 9.026, 12.986], [7.26, 0.21, 16.029], [5.729, 0.868, 9.345], [9.848, 2.943, 7.881], [9.446, 10.3, 8.119], [5.998, 1.089, 13.802], [4.066, 5.213, 5.703], [3.224, 2.297, 10.346], [5.896, 3.523, 7.735], [5.955, 1.586, 5.81], [10.474, 4.151, 5.592], [6.244, 3.152, 6.189], [1.408, 8.662, 7.942], [2.59, 8.597, 5.702], [10.284, 9.016, 5.98], [8.441, 7.936, 7.479], [6.831, 2.415, 13.325], [9.595, 1.792, 10.123], [6.064, 0.06, 6.423], [7.864, 3.404, 6.003], [1.165, 8.214, 6.409], [2.559, 4.74, 5.255], [1.379, 4.453, 7.758], [7.304, 1.181, 9.258], [3.086, 0.95, 11.327], [1.242, 4.994, 6.207], [0.971, 6.608, 6.238], [2.555, 6.731, 9.343], [9.123, 2.25, 11.602], [8.771, 0.408, 9.532], [5.364, 10.335, 10.562], [6.4, 4.189, 10.378], [9.262, 3.897, 6.667], [3.867, 6.323, 8.496], [3.056, 9.322, 9.826], [5.434, 0.229, 7.923], [4.122, 8.143, 6.108], [0.823, 8.216, 10.583], [6.134, 4.733, 8.796], [9.126, 5.378, 7.309], [7.634, 10.082, 6.266], [3.843, 5.244, 7.302], [5.418, 10.324, 17.082], [5.516, 7.731, 22.928], [5.515, 10.454, 22.735], [0.084, 2.414, 19.035], [9.016, 7.731, 22.927], [7.268, 5.245, 24.689], [7.194, 7.283, 19.033], [7.238, 0.83, 21.011], [9.018, 10.454, 22.735], [0.265, 2.804, 24.74], [9.016, 3.952, 24.316], [9.189, 5.208, 20.479], [7.333, 2.127, 19.273], [3.765, 5.245, 24.69], [9.014, 2.48, 22.927], [3.955, 7.666, 19.202], [3.765, 8.053, 24.742], [7.265, 2.803, 24.745], [5.321, 10.365, 20.635], [2.328, 6.591, 18.88], [5.353, 6.136, 18.948], [9.017, 9.201, 24.318], [0.266, 8.053, 24.741], [0.267, 10.496, 24.692], [7.428, 2.572, 17.34], [2.012, 5.464, 20.505], [3.969, 8.947, 12.299], [4.289, 8.577, 17.291], [5.776, 8.53, 19.962], [5.634, 9.226, 14.906], [3.44, 9.468, 19.908], [0.265, 5.246, 24.69], [2.016, 3.951, 24.316], [8.755, 1.743, 16.131], [3.786, 6.652, 21.097], [0.629, 4.259, 19.654], [7.266, 10.494, 24.692], [7.955, 2.691, 14.493], [8.831, 3.286, 20.005], [9.018, 5.205, 22.732], [3.814, 1.13, 21.155], [2.017, 10.454, 22.735], [5.516, 5.205, 22.734], [5.516, 2.48, 22.929], [6.086, 3.445, 19.913], [5.516, 3.952, 24.317], [7.265, 6.616, 23.216], [8.391, 8.762, 19.574], [10.25, 2.667, 17.029], [9.115, 0.89, 18.885], [2.016, 2.479, 22.927], [6.771, 7.516, 16.996], [3.766, 2.804, 24.742], [3.766, 1.365, 23.218], [5.259, 5.016, 20.647], [7.266, 8.053, 24.744], [2.015, 5.205, 22.733], [2.016, 9.201, 24.317], [5.78, 0.695, 18.836], [1.745, 1.357, 18.908], [0.265, 6.615, 23.215], [5.517, 9.201, 24.318], [0.264, 1.365, 23.217], [2.015, 7.731, 22.925], [3.766, 10.495, 24.693], [0.532, 9.381, 20.336], [0.206, 1.354, 21.072], [9.254, 10.205, 20.571], [7.292, 6.144, 20.952], [7.265, 1.365, 23.218], [3.765, 6.616, 23.216], [1.982, 0.258, 20.537], [3.74, 3.401, 17.65], [2.524, 10.333, 14.578], [0.225, 6.363, 21.137], [5.27, 7.648, 15.932], [8.768, 6.046, 18.746], [3.495, 4.149, 20.454], [0.238, 8.361, 17.69], [1.662, 4.147, 13.406], [3.767, 7.193, 13.0], [8.295, 5.281, 15.963], [8.007, 9.895, 13.572], [4.227, 6.81, 14.735], [6.961, 7.97, 11.53], [4.726, 5.858, 12.096]]}, "structure_after_r2SCAN": {"cell_angstrom": [10.5, 10.5, 30.0], "elements": "O Si Si O O O Si O O O O Si O Si Si O Si Si O O O Si Si O O O O O O O O O Si O O O Si Si O O O Si O O O O Si O Si O Si O O O O Si O O Si Si O O Si Si O O Si O Si O O O Hf O O Hf O O Hf O O O Hf Hf Hf O O Hf O O Hf O O Hf O O O Hf O O O O O O Hf Hf O O O O O O O O O O O Hf Hf O O O O O O Hf Hf O O Hf O O Hf Hf Hf O O O O Hf O Hf Hf Hf Cs Cs O Ga O O Cs Cs Ga Cs O O Cs O", "tags": "11011110011110101111101110110111100101000000001100000110011111001001000012212211222112212211122211111112211121121222122111212212221122222111122111111111111111", "positions_angstrom": [[1.787, 2.646, 9.547], [1.938, 8.286, 9.411], [0.545, 3.571, 8.856], [9.821, 1.331, 12.602], [0.276, 4.708, 9.966], [7.47, 2.123, 11.751], [5.096, 4.537, 11.474], [4.433, 6.752, 5.269], [5.133, 9.379, 5.765], [8.643, 9.878, 10.618], [4.842, 5.556, 9.454], [9.611, 5.355, 10.852], [9.666, 0.412, 14.974], [8.955, 9.348, 6.905], [6.49, 10.546, 14.264], [5.259, 4.156, 5.325], [0.452, 7.855, 12.095], [9.386, 10.457, 13.443], [1.747, 7.286, 12.873], [4.545, 2.05, 9.413], [9.216, 3.991, 11.71], [8.358, 6.497, 8.159], [3.823, 10.051, 11.001], [5.797, 3.874, 12.817], [3.709, 3.643, 11.19], [4.256, 7.725, 7.706], [8.722, 6.218, 9.751], [9.971, 6.496, 11.966], [6.817, 6.023, 8.083], [3.886, 1.473, 15.849], [10.23, 9.082, 12.951], [6.898, 0.522, 15.781], [5.732, 0.917, 9.325], [9.848, 2.943, 7.881], [9.446, 10.3, 8.119], [5.804, 1.3, 13.488], [4.066, 5.213, 5.703], [3.217, 2.348, 10.309], [5.896, 3.523, 7.735], [5.955, 1.586, 5.81], [10.474, 4.151, 5.592], [6.244, 3.152, 6.189], [1.408, 8.662, 7.942], [2.59, 8.597, 5.702], [10.284, 9.016, 5.98], [8.441, 7.936, 7.479], [6.73, 2.584, 13.122], [9.578, 1.83, 10.086], [6.064, 0.06, 6.423], [7.864, 3.404, 6.003], [1.165, 8.214, 6.409], [2.559, 4.74, 5.255], [1.379, 4.453, 7.758], [7.306, 1.226, 9.174], [3.071, 1.01, 11.28], [1.242, 4.994, 6.207], [0.971, 6.608, 6.238], [2.576, 6.772, 9.366], [9.046, 2.32, 11.54], [8.757, 0.45, 9.501], [5.357, 10.387, 10.535], [6.408, 4.246, 10.359], [9.262, 3.897, 6.667], [3.867, 6.323, 8.496], [3.043, 9.402, 9.745], [5.434, 0.229, 7.923], [4.122, 8.143, 6.108], [0.804, 8.292, 10.569], [6.134, 4.733, 8.796], [9.126, 5.378, 7.309], [7.634, 10.082, 6.266], [3.843, 5.244, 7.302], [4.995, 10.816, 16.688], [5.072, 8.364, 22.426], [5.071, 11.088, 22.233], [-0.294, 3.038, 18.598], [8.571, 8.364, 22.425], [6.823, 5.878, 24.187], [6.793, 7.86, 18.622], [6.816, 1.453, 20.496], [8.574, 11.087, 22.233], [-0.179, 3.437, 24.237], [8.571, 4.585, 23.814], [8.77, 5.778, 20.019], [6.88, 2.749, 18.787], [3.32, 5.879, 24.188], [8.57, 3.114, 22.425], [3.506, 8.267, 18.739], [3.321, 8.687, 24.24], [6.821, 3.436, 24.243], [4.883, 10.988, 20.142], [1.89, 7.185, 18.389], [4.911, 6.758, 18.473], [8.573, 9.834, 23.816], [-0.178, 8.686, 24.239], [-0.178, 11.129, 24.19], [7.053, 3.061, 16.853], [1.572, 6.085, 20.024], [3.869, 8.999, 12.2], [3.87, 9.065, 16.825], [5.339, 9.172, 19.436], [5.306, 9.516, 14.563], [3.013, 10.106, 19.376], [-0.18, 5.879, 24.188], [1.572, 4.584, 23.814], [8.516, 1.979, 16.034], [3.34, 7.278, 20.608], [0.186, 4.878, 19.204], [6.821, 11.127, 24.19], [7.862, 2.796, 14.253], [8.408, 3.858, 19.51], [8.573, 5.838, 22.23], [3.378, 1.752, 20.661], [1.572, 11.087, 22.233], [5.072, 5.838, 22.232], [5.072, 3.113, 22.427], [5.661, 4.119, 19.323], [5.072, 4.585, 23.814], [6.821, 7.249, 22.714], [7.959, 9.381, 19.114], [9.938, 3.23, 16.59], [8.718, 1.466, 18.266], [1.572, 3.113, 22.425], [6.497, 8.005, 16.623], [3.322, 3.437, 24.24], [3.321, 1.998, 22.716], [4.809, 5.628, 20.157], [6.822, 8.686, 24.242], [1.571, 5.838, 22.231], [1.572, 9.834, 23.815], [5.306, 1.347, 18.363], [1.388, 2.027, 18.453], [-0.179, 7.248, 22.713], [5.072, 9.835, 23.816], [-0.18, 1.998, 22.715], [1.571, 8.365, 22.423], [3.321, 11.128, 24.191], [0.1, 10.013, 19.81], [-0.237, 1.975, 20.55], [8.837, 10.821, 20.059], [6.849, 6.743, 20.483], [6.821, 1.999, 22.716], [3.321, 7.249, 22.714], [1.57, 0.873, 20.038], [3.444, 3.949, 17.159], [2.223, 10.503, 14.285], [-0.216, 6.988, 20.638], [4.964, 8.02, 15.667], [8.352, 6.609, 18.305], [3.056, 4.767, 19.954], [-0.274, 8.711, 17.198], [1.563, 4.208, 13.569], [3.621, 7.282, 12.888], [7.839, 5.587, 15.539], [7.791, 10.03, 13.428], [4.084, 6.891, 14.602], [6.915, 7.986, 11.484], [4.6, 5.997, 11.962]]}, "run_times": ["melt and quench of 2 cells with the learned potential PET-MAD, 64 runs (158 atoms): 3,193 to 6,081 s each on 4 vCPUs (AMD EPYC).", "r²SCAN relaxation, 125 runs (158 atoms): 126 to 1,366 s each on 16 vCPUs (AMD EPYC, Intel Xeon).", "HSE06 single point, 4 runs (158 atoms): 643 to 978 s each on 16 vCPUs (AMD EPYC, Intel Xeon)."]}